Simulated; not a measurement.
{"defect": "interstitial Cl", "place": "2.6 Å from the electrode's outer plane at interface 1", "stack": "amorphous Al₂O₃ between Mo(110) electrodes", "series": ["Interstitial Cl, in a stack of amorphous Al₂O₃ between Mo(110) electrodes, by its depth", "Interstitials at interface 1, in a stack of amorphous Al₂O₃ between Mo(110) electrodes, by the element", "Interstitial Cl at the interface, for amorphous Al₂O₃ between electrodes, by the electrode"], "model": "The clean cell has 245 atoms and an area of 112 Å², with sides of 10.3 and 10.9 Å. It repeats the electrode and the oxide with no vacuum, so it's a shorted capacitor with two interfaces, whose outer planes of metal are 18.4 Å apart. The electrode is 5 atomic planes of bcc Mo(110). It has r²SCAN's lattice. The oxide has its exact formula, with no further oxygen for the electrode. So thin a glass lies partly in layers along the electrodes. The learned potential PET-MAD melted the oxide and cooled it over 19 ps to its bulk's density, with springs that kept the electrode whole and the layers from mixing. r²SCAN took the lowest of 3 such stacks, moved oxygen between its faces and its middle to let out a frozen charge, tried 56 local disturbances on it (none of the last round lowered it by over 0.06 eV), and relaxed its atoms and period. It is one model, and a real interface has many structures. A barrier comes from a straight line through the oxide's inner potentials, extended towards the metal, though in a glass they can bend. ", "method": "Plane-wave PAW DFT, with waves that fade out about a cutoff of 510 eV and end at 561, a shifted 2×2×1 k-mesh and 0.2 eV of Gaussian smearing, extrapolated to none. The meta-GGA r²SCAN relaxed all the atoms. The screened hybrid HSE06, the meta-GGA LAK and the GGA PBEsol are single points on its structures. Each functional's last run had a search for lower electronic states, and a free spin unless a note says otherwise. A hybrid gives the oxide the widest gap of these, and is the least suited to the metal. The learned potential PET-MAD tried it in 14 voids of this region, and relaxed 28 more starts around the best. r²SCAN relaxed 4 of the resulting forms. Before r²SCAN's lowest form was chosen, another learned potential relaxed 64 distortions of the best so far, which gave no new form to try. The lattice is the clean stack's. Every formation energy includes r²SCAN's step to a 4×4×1 mesh, which is +0.00 eV. The oxide's band edges are its bulk's in the same functional, lined up by the potential at its inner atoms. A glass's lie in the tails of its bands. The cell is neutral, so any charge on the defect comes from the electrodes, whose Fermi level sets it. Every value is for this cell's 8.9 × 10¹³ defects per cm², with no correction to a lone defect. Inside the oxide that density favours smaller charges, lowers a positive defect's levels and raises a negative one's. No value has vibrations or temperature.", "known_errors": "Against 10 measured barriers for electrons, in stacks with stoichiometric interfaces, HSE06 was 1.34 eV off on average (42% of their size), mostly too low. That failed our check, as it did no better between like cases than predicting no change. Against 8 measured barriers for electrons, in stacks with oxidised interfaces, HSE06 was 0.80 eV off on average (25% of their size), mostly too low. That failed our check, as it did no better between like cases than predicting no change. A defect's shift of the barrier had the measured sign in 9 of 9 cases in HSE06, as a median over sites, though 7 of those medians were under 0.1 eV. No formation energy or size of a shift was checked. Where this model's barriers differ from a real gate's, a defect inside the oxide can take another charge there, and its energy differs by about its charge times that. In r²SCAN, doubling the cell's area (at one k-point) lowered the formation energies of charged defects inside the oxide by 0.07 to 0.21 eV in HfO₂ (four cases, averaging 3.5% of their mean size) and by 0.4 to 0.5 eV in SiO₂ (three, 23%). It moved two in amorphous Al₂O₃ by −0.1 and +0.7 eV, the second of which had rebuilt the small cell's glass, and two at an interface by up to 0.06 eV. A harder search, from other random starts, agreed within 0.02 eV in 22 of 23 sampled cases, and lowered one O vacancy in a glass by 1.4 eV (23%). Both used only PET-MAD. Further starts from another learned potential lowered 5 of 50 cases by over 0.1 eV, by a median of 0.4 eV (19%) and up to 4.8, and the method says whether this case had those. No search annealed, so a lower form can still be missed, above all in a glass.", "notes": ["In LAK the program warned that some Bader basins are unstable, as they can be in a metal, so those atoms' charges are less sure."], "conventions": "A formation energy exchanges atoms with Cl₂ molecules. Edges and peaks count from the Fermi level, and the near atoms' places from the defect, with z rising through the oxide from interface 1 to 2. The barrier runs from the Fermi level to the oxide's conduction edge. The bands' shift fades towards a far electrode because the two are shorted. The barrier's shift follows that of the bands back to the nearer interface, and a positive one raises the electrode's effective work function. A peak is one in the density of Kohn–Sham states on the oxide's atoms near the defect, between −5 and +2.8 eV, and isn't a charge transition level. An orbital of both spins that lay wholly on those atoms would count as two states.", "formation_energy_eV": {"HSE06": -1.53, "LAK": -1.57, "r²SCAN": -1.79, "PBEsol": -1.85}, "electron_barrier_of_the_clean_interface_eV": {"HSE06": 1.88, "LAK": 1.63, "r²SCAN": 1.53, "PBEsol": 1.1}, "shift_of_that_barrier_eV": {"HSE06": 0.21, "LAK": 0.21, "r²SCAN": 0.2, "PBEsol": 0.17}, "agreement_of_the_functionals": {"formation_energy": "the same sign in all, with a spread of 0.32 eV, or 19% of its mean size", "shift_of_the_barrier": "the same sign in all, with a spread of 0.04 eV, or 20% of its mean size"}, "relaxed_structure": {"r²SCAN": {"bonds_angstrom": {"Cl246": {"Al192": 2.34, "Mo70": 2.55}}, "largest_move_of_a_host_atom_angstrom": {"within 5 Å": 0.44, "beyond": 0.08}, "near_atoms_angstrom": {"Cl246": [0.0, 0.0, 0.0], "Al192": [-0.64, 2.16, 0.64], "Mo70": [-0.78, 0.54, -2.37], "O86": [-0.09, 2.27, -1.19], "O84": [1.26, -1.97, -1.26], "Al180": [1.09, -2.41, 0.47], "O115": [-0.52, -2.45, 1.23], "O176": [0.34, 1.9, 2.2], "O152": [-2.34, 1.58, 1.0], "O210": [-1.35, -0.26, 2.82], "O189": [1.76, -1.71, 1.98], "Al153": [0.09, -1.55, 2.78], "Mo69": [1.9, -0.36, -2.65], "Al118": [-2.84, 0.1, 1.95], "Mo74": [-0.49, -2.26, -2.58], "O196": [-3.26, -1.1, 0.74], "Al238": [-2.24, -2.64, 0.79]}}}, "other_minima_without_the_electronic_search": {"r²SCAN": [{"eV_higher": 0.28, "bonded_to": "one Al and one Mo"}]}, "electrons": {"HSE06": {"oxide_edges_nearest_the_defect_in_the_clean_stack_eV": {"valence": -3.57, "conduction": 1.87}, "those_edges_as_the_layer_of_defects_shifts_them_eV": {"valence": -3.46, "conduction": 1.98}, "peaks_that_it_adds_in_that_gap": "none found", "bader_electrons_gained_by_the_electrode": -0.48, "bader_charges": {"Cl246": -0.77, "Al192": 2.57, "Mo70": 0.4}, "their_changes_from_the_clean_stack": {"Al192": 0.0, "Mo70": 0.1}, "spin_on_the_near_atoms_muB": 0.0, "shift_of_the_oxide's_bands_eV_by_distance_from_that_interface": {"5 Å": 0.11, "8 Å": 0.13, "10 Å": 0.1, "12 Å": 0.05, "15 Å": 0.03}}, "LAK": {"oxide_edges_nearest_the_defect_in_the_clean_stack_eV": {"valence": -2.86, "conduction": 1.62}, "those_edges_as_the_layer_of_defects_shifts_them_eV": {"valence": -2.76, "conduction": 1.72}, "peaks_that_it_adds_in_that_gap": "none found", "bader_electrons_gained_by_the_electrode": -0.51, "bader_charges": {"Cl246": -0.8, "Al192": 2.59, "Mo70": 0.39}, "their_changes_from_the_clean_stack": {"Al192": 0.0, "Mo70": 0.12}, "spin_on_the_near_atoms_muB": 0.0, "shift_of_the_oxide's_bands_eV_by_distance_from_that_interface": {"5 Å": 0.11, "8 Å": 0.12, "10 Å": 0.1, "12 Å": 0.05, "15 Å": 0.02}}, "r²SCAN": {"oxide_edges_nearest_the_defect_in_the_clean_stack_eV": {"valence": -2.85, "conduction": 1.53}, "those_edges_as_the_layer_of_defects_shifts_them_eV": {"valence": -2.75, "conduction": 1.62}, "peaks_that_it_adds_in_that_gap": "none found", "bader_electrons_gained_by_the_electrode": -0.48, "bader_charges": {"Cl246": -0.78, "Al192": 2.58, "Mo70": 0.4}, "their_changes_from_the_clean_stack": {"Al192": 0.0, "Mo70": 0.11}, "spin_on_the_near_atoms_muB": 0.0, "shift_of_the_oxide's_bands_eV_by_distance_from_that_interface": {"5 Å": 0.1, "8 Å": 0.12, "10 Å": 0.09, "12 Å": 0.05, "15 Å": 0.02}}, "PBEsol": {"oxide_edges_nearest_the_defect_in_the_clean_stack_eV": {"valence": -2.52, "conduction": 1.09}, "those_edges_as_the_layer_of_defects_shifts_them_eV": {"valence": -2.44, "conduction": 1.18}, "peaks_that_it_adds_in_that_gap": "none found", "bader_electrons_gained_by_the_electrode": -0.43, "bader_charges": {"Cl246": -0.74, "Al192": 2.52, "Mo70": 0.39}, "their_changes_from_the_clean_stack": {"Al192": 0.0, "Mo70": 0.1}, "spin_on_the_near_atoms_muB": 0.0, "shift_of_the_oxide's_bands_eV_by_distance_from_that_interface": {"5 Å": 0.08, "8 Å": 0.1, "10 Å": 0.08, "12 Å": 0.04, "15 Å": 0.02}}}, "run_times": ["survey of an interstitial's places with the learned potential PET-MAD (246 atoms): 172 s on 16 vCPUs (AMD EPYC).", "search of the defect's forms with the learned potential PET-MAD (246 atoms): 299 s on 16 vCPUs (AMD EPYC).", "relaxation with r²SCAN, 5 runs (245 to 246 atoms): 64 to 446 s each on 16 vCPUs (AMD EPYC, Intel Xeon, Intel Xeon 6975P-C).", "single point with r²SCAN, 4 runs (245 to 246 atoms): 315 to 1,871 s each on 16 vCPUs (AMD EPYC, AMD EPYC 9755, Intel Xeon 6975P-C).", "relaxations with a learned potential, and not DFT (246 atoms): 17 s on one shared H100.", "single point with HSE06 (245 atoms): 140 s on one H200.", "run in the DFT code that needed a larger machine (246 atoms): 9,449 s on 32 vCPUs (Intel Xeon).", "single point with HSE06 (246 atoms): 6,315 s on 60 vCPUs (Intel Xeon).", "single point with LAK, 2 runs (245 to 246 atoms): 856 to 1,611 s each on 16 vCPUs (AMD EPYC, AMD EPYC 9R45).", "single point with PBEsol, 2 runs (245 to 246 atoms): 399 to 696 s each on 16 vCPUs (AMD EPYC, Intel Xeon)."]}